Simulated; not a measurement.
{"guest": "N", "face": "Ti(0001)", "about": "N in place of Ti, from the face inwards. That bears on whether it gathers at the face of a growing film of Ti, or is buried in it.", "method": "Plane-wave PAW DFT in VASP 6.6.1, with its usual datasets at 450 eV. rev-vdW-DF2 made the structures, from the proposals of the learned potential PET-MAD. RPBE, BEEF-vdW and r²SCAN+rVV10 are single points on those, with all lengths scaled to each one's own lattice. The face is an ideal one, in a small cell with no other defect, and energies are electronic unless they say otherwise. The slab is Ti42, 11.5 Å thick with its lowest 14 atoms held, in a cell of 0.51 nm² by 25 Å. Its k-mesh is 3×3 for structures and 5×5 for energies, which are extrapolated from a Gaussian smearing of 0.2 eV, and have a dipole correction. The slab's runs have no spin, and each state was tested for a magnet from one start in rev-vdW-DF2. Against rev-vdW-DF2's, lengths are +1.8% in RPBE, +0.7% in BEEF-vdW, +0.6% in r²SCAN+rVV10. The guest is counted from NH3 less 3/2 H2, in the gas, and the atom that it replaces from solid Ti.", "search": "One Ti atom was replaced in each of 3 of its planes. At each site, PET-MAD relaxed 32 starts up to 1.5 Å off the site, and DFT the lowest one or two that stayed within 2.4 Å of it and left the other atoms on theirs. Any structure in which whole planes of the film had slid was set aside, even if lower, since these values are for the unfaulted film. The guest may be lower between the atoms, on top of the face, or where a neighbour has filled the site, none of which is sought here, and nor is any barrier.", "known_errors": ["Our check against measurements, mostly quoted ones, had only lone atoms in pure metals, with no halogen and only two on a lattice site. It added the interstitials' zero-point energies. For the deepest H's energy against the enthalpy of solution in the bulk, in 14 cases (H), rev-vdW-DF2 was off by a mean 0.11 eV (24% of their mean size), and by 21% in the changes between them, which met our mark. The first figure is 42% in RPBE, 52% in BEEF-vdW and 23% in r²SCAN+rVV10. For the face's state against the deepest, beside the enthalpy of segregation, in 15 cases (C, S, Si and H), rev-vdW-DF2 was off by a mean 0.29 eV (23% of their mean size), and by 56% in the changes between them, which missed our mark. The first figure is 25% in RPBE, 25% in BEEF-vdW and 30% in r²SCAN+rVV10. Those on a lattice site were off by 0.70 eV (50%) and 0.75 eV (79%), against measurements that we had marked beforehand as weak.", "In random samples, the differences between a case's states and tops moved by a mean 0.01 eV (1% of their mean size) and at most 0.10 eV, in 174 cases, with two more k-points each way in rev-vdW-DF2. Lone atoms' formation energies then moved by a mean 0.01 eV (1% of their mean size) and at most 0.14 eV, in 171 cases. The Bader charges' grid wasn't tested.", "Our DFT code, a second code with its own datasets, differed on the energies between states and tops by a mean 0.02 eV (1% of their mean size) and at most 0.14 eV, in 122 cases, and in r²SCAN+rVV10 by a mean 0.02 eV (1% of their mean size) and at most 0.15 eV, in 122 cases. It didn't repeat the formation energies.", "On lattice sites, a larger slab moved those differences in rev-vdW-DF2 by a mean 0.11 eV (13% of their mean size) and at most 0.53 eV, in 18 cases, and the formation energies by a mean 0.09 eV (5% of their mean size) and at most 0.59 eV, in 20 cases.", "Between the atoms, a larger slab moved those differences in rev-vdW-DF2 by a mean 0.08 eV (4% of their mean size) and at most 0.37 eV, in 9 cases, and the formation energies by a mean 0.05 eV (4% of their mean size) and at most 0.20 eV, in 9 cases.", "With three times the starts, on the same potential, 1 of 119 states and 1 of 15 tops were new or over 0.05 eV lower."], "sites": [{"site_under_the_outermost_atoms_Å": 0.0, "the_guest_lies": "beside or over the vacancy, rather than in it", "formation_energy_eV": {"rev-vdW-DF2": -1.79, "RPBE": -1.28, "BEEF-vdW": -1.55, "r²SCAN+rVV10": -1.93, "range": "0.65 eV, 40% of their mean size", "signs": "agree"}, "energy_over_that_at_4.5_Å_eV": {"rev-vdW-DF2": -1.18, "RPBE": -1.22, "BEEF-vdW": -1.32, "r²SCAN+rVV10": -1.45, "range": "0.27 eV, 21% of their mean size", "signs": "agree"}, "in_rev-vdW-DF2": {"move_off_the_site_Å": 1.89, "height_over_the_clean_face's_outermost_atoms_Å": -0.93, "nearest_neighbours_Å": {"Ti": [1.99, 2.01, 2.01, 2.02, 2.13]}, "bader_charge_e": -1.7, "largest_move_of_a_film_atom_Å": 0.21, "it_and_its_neighbours_Å": "N 0.00 0.00 -0.93; Ti 1.63 -0.21 0.19; Ti -0.43 1.72 0.02; Ti -1.63 0.29 -2.07; Ti 0.54 -1.57 -2.07; Ti 1.16 1.24 -2.21"}}, {"site_under_the_outermost_atoms_Å": 2.2, "the_guest_lies": "beside or over the vacancy, rather than in it", "formation_energy_eV": {"rev-vdW-DF2": -0.68, "RPBE": 0.0, "BEEF-vdW": -0.27, "r²SCAN+rVV10": -0.52, "range": "0.68 eV, 185% of their mean size", "signs": "too near zero to tell"}, "energy_over_that_at_4.5_Å_eV": {"rev-vdW-DF2": -0.06, "RPBE": 0.06, "BEEF-vdW": -0.04, "r²SCAN+rVV10": -0.05, "range": "0.12 eV, of values near zero", "signs": "differ"}, "in_rev-vdW-DF2": {"move_off_the_site_Å": 1.26, "height_over_the_clean_face's_outermost_atoms_Å": -1.34, "nearest_neighbours_Å": {"Ti": [2.0, 2.01, 2.02, 2.03, 2.04]}, "bader_charge_e": -1.69, "largest_move_of_a_film_atom_Å": 0.81, "it_and_its_neighbours_Å": "N 0.00 0.00 -1.34; Ti 0.12 -1.89 -0.69; Ti -0.26 1.84 -2.10; Ti -1.89 -0.16 -0.65; Ti 1.88 0.03 -2.10; Ti 0.55 0.72 0.49"}}, {"site_under_the_outermost_atoms_Å": 4.5, "the_guest_lies": "beside or over the vacancy, rather than in it", "formation_energy_eV": {"rev-vdW-DF2": -0.62, "RPBE": -0.06, "BEEF-vdW": -0.23, "r²SCAN+rVV10": -0.48, "range": "0.56 eV, 161% of their mean size", "signs": "agree"}, "in_rev-vdW-DF2": {"move_off_the_site_Å": 2.09, "height_over_the_clean_face's_outermost_atoms_Å": -3.36, "nearest_neighbours_Å": {"Ti": [2.02, 2.02, 2.02, 2.02, 2.05]}, "bader_charge_e": -1.69, "largest_move_of_a_film_atom_Å": 0.14, "it_and_its_neighbours_Å": "N 0.00 0.00 -3.36; Ti -0.56 1.51 -4.58; Ti 1.56 -0.37 -4.59; Ti 0.43 -1.65 -2.27; Ti -1.70 0.21 -2.27; Ti 1.06 1.21 -2.08"}}], "doubts": ["Some of these results are doubtful; see the notes after them."], "notes_on_the_results": {"doubts": ["The clean slab is 0.02 eV lower with spin in rev-vdW-DF2, with a moment of 5.1 μB. Every method's energy includes that gain, and the structure wasn't relaxed with it.", "The state at 2.2 Å isn't the lowest that was found. A structure with one of the film's atoms moved by over 1.5 Å lies 1.89 eV lower, in rev-vdW-DF2 on the structures' mesh, and such structures weren't sought for themselves."]}, "run_times": ["rev-vdW-DF2 single points on a crystal at several volumes in VASP (2 atoms): 539 s on 16 vCPUs (AMD EPYC).", "RPBE single points on a crystal at several volumes in VASP (2 atoms): 63 s on 16 vCPUs (AMD EPYC).", "BEEF-vdW single points on a crystal at several volumes in VASP (2 atoms): 542 s on 16 vCPUs (AMD EPYC).", "r²SCAN+rVV10 single points on a crystal at several volumes in VASP (2 atoms): 160 s on 16 vCPUs (AMD EPYC).", "a search with the learned potential PET-MAD, 4 runs (42 atoms): 29 to 80 s each on 16 vCPUs (AMD EPYC).", "rev-vdW-DF2 relaxation of a slab in VASP, with the learned potential PET-MAD choosing the steps, 7 runs (42 atoms): 1,415 to 4,713 s each on 16 vCPUs (AMD EPYC, Intel Xeon).", "rev-vdW-DF2 single point on a slab in VASP, with Bader's charges by critic2, 5 runs (42 atoms): 1,191 to 3,262 s each on 16 vCPUs (AMD EPYC, Intel Xeon).", "RPBE, BEEF-vdW and r²SCAN+rVV10 single points on a slab in VASP, 4 runs (42 atoms): 4,949 to 7,223 s each on 16 vCPUs (AMD EPYC, Intel Xeon).", "rev-vdW-DF2 test for spin in VASP, 3 runs (42 atoms): 10,483 to 11,220 s each on 16 vCPUs (AMD EPYC, Intel Xeon).", "rev-vdW-DF2 test for spin in VASP (42 atoms): 6,340 s on 32 vCPUs (AMD EPYC).", "rev-vdW-DF2 relaxation of a molecule, and its single points in four functionals, in VASP, 2 runs (2 to 4 atoms): 132 to 197 s each on 16 vCPUs (AMD EPYC, Intel Xeon)."]}